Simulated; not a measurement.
{"formula": "KLiTiTe3", "space_group": "P2_1/m", "property": "orbital make-up of the electronic states", "method": {"name": "r²SCAN+rVV10, with Löwdin's projections of the states", "program": "our DFT code", "known_error": "In our tests on 61 crystals, our DFT code and VASP agreed within 0.05 eV on a centre and 1 point on a share nine times in ten, but another choice of orbitals often changes a share by 10 to 60% of itself, and typically moves a centre by 0.1 eV, or by 0.3 for an early metal's d and 0.7 for a metal's p."}, "notes": ["Our DFT code projects the states on free atoms' orbitals, made orthogonal by Löwdin's method, and our own script averages over energy, so counts and shares are approximate.", "A shell's centre is the mean energy of the middle 80% of its filled states, over all its element's atoms, and its marks are the means around their 10% and 90% points. Its count includes its share of the bonds, so a formally empty shell has one too.", "Energies are from the valence-band top, and states are counted down to −17 eV. A shell may have gaps between its marks, so its centre is a mean and needn't be a level. Weight in a distant band can pull a mark far out, and the centre too.", "The shares of the highest filled and the lowest empty state are means over any states that are degenerate with them. Those within 0.3 eV can differ, since a flatter band nearby can outweigh that state.", "The rest of the states lies in shells that aren't named, such as most elements' outer s, or in no orbital, as between the atoms. Most metals' empty p shells aren't projected on, so their neighbours' counts and shares take in part of that weight.", "These states are calculated without spin–orbit coupling, which would split Te 5p, and could mix or swap the make-up of the band edges.", "The remaining notes are on the crystal's structure and ground state.", "With spin–orbit coupling a gap in r²SCAN+rVV10 is usually too narrow, so it needn't be nearer the real one than the gap without."], "caution": "The crystal's structure or ground state is in some doubt; see the notes after the results.", "structure": {"cell": {"a": 8.458, "b": 4.083, "c": 10.691, "beta": 110.24}, "sites": [["K", "2e", 0.2288, 0.25, 0.1973], ["Li", "2e", 0.429, 0.25, 0.8971], ["Ti", "2e", 0.8067, 0.25, 0.3387], ["Te", "2e", 0.4093, 0.25, 0.6413], ["Te", "2e", 0.7635, 0.25, 0.0736], ["Te", "2e", 0.9469, 0.25, 0.6212]], "relaxed_in": "r²SCAN+rVV10", "starting_structure": "a calculated one from the Alexandria database"}, "values": {"filled_shells": {"K 3p": {"electrons_per_atom": 6.0, "centre_eV": -14.45, "lower_mark_eV": -14.5, "upper_mark_eV": -14.4}, "Ti 3d": {"electrons_per_atom": 2.7, "centre_eV": -2.39, "lower_mark_eV": -5.3, "upper_mark_eV": -1.1}, "Te 5s": {"electrons_per_atom": 1.8, "centre_eV": -10.85, "lower_mark_eV": -11.5, "upper_mark_eV": -9.5}, "Te 5p": {"electrons_per_atom": 4.7, "centre_eV": -2.43, "lower_mark_eV": -4.0, "upper_mark_eV": -1.0}}, "shares_within_0.3_eV_of_the_valence_band_top_percent": {"Te 5p": 83, "Ti 3d": 14, "the rest": 3}, "shares_within_0.3_eV_of_the_conduction_band_bottom_percent": {"Ti 3d": 84, "Te 5p": 9, "Te 5s": 1, "the rest": 5}, "shares_of_the_highest_filled_state_percent": {"Te 5p": 82, "Ti 3d": 17, "the rest": 2}, "shares_of_the_lowest_empty_state_percent": {"Ti 3d": 86, "Te 5p": 5, "Te 5s": 1, "the rest": 8}}, "ground_state": {"method": "r²SCAN+rVV10", "program": "our DFT code", "energy_above_hull_meV_per_atom": 27, "magnetic_order": "none"}, "notes_on_the_results": {"notes": ["The highest energy at which K 3p holds most of the states is −14.37 eV, and the next band begins 2.15 eV above that.", "The remaining notes are on the crystal's structure and ground state.", "In r²SCAN+rVV10, a gap as narrow as this crystal's is often half the real one, or less.", "Spin–orbit coupling takes the ground state's density of states at the Fermi level from 0.00 to 0.06 per eV per atom."]}, "run_times": {"this_property": ["Our DFT code, r²SCAN+rVV10 single point with density of states (12 atoms, 84 k-points, 588-point k-mesh for the density of states): 44 s on 16 vCPUs (Intel Xeon)."]}}